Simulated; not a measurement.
{"formula": "ScHfCuGa", "space_group": "F-43m", "property": "relaxed structure and formation energy", "method": {"name": "r²SCAN", "program": "dft", "known_error": "On alloys and other crystals with few anions or none in our tests, it missed measured formation enthalpies by 0.05 eV per atom and volumes by 1.5% on average. Its competing phases and elements may have used any of our builds. Put on one zero, their energies agreed within 0.13 meV per atom in nine of ten, but about one magnetic run in fifty ended in another state."}, "notes": ["A learned potential took the relaxation's first steps, and DFT finished it. No distortion of lower symmetry was looked for, except any that an order of spins or orbitals brings, so the crystal may be unstable against one.", "The values with spin–orbit coupling rest on a further run, with no atom moved and the spins started along c. All the others leave it out.", "The hull is built from a list of measured and predicted phases of these elements, in the same method. Most of those were relaxed by a learned potential and then loosely by DFT, which in a few left the potential's cell as it was.", "In our tests the cohesive energies of 22 transition metals missed by 0.4 eV per atom on average, and a compound carries its elements' errors in proportion.", "The states at the Fermi level are averaged over about 0.1 eV.", "The formation energy is relative to hcp Sc (ferromagnetic in r²SCAN, unlike the real metal; the moments lower that metal by about 40 meV per Sc atom), hcp Hf, fcc Cu and α-Ga.", "Our list of phases has no other structure of this formula, so none was compared."], "caution": "Some of these results are doubtful; see the notes after them.", "structure": {"cell": {"a": 6.552}, "sites": [["Sc", "4a", 0, 0, 0], ["Hf", "4b", 0.5, 0.5, 0.5], ["Cu", "4c", 0.25, 0.25, 0.25], ["Ga", "4d", 0.75, 0.75, 0.75]], "relaxed_in": "r²SCAN", "before_relaxation": {"source": "a calculated one from the Alexandria database", "space_group": "F-43m", "cell": {"a": 6.593}, "sites": [["Sc", "4a", 0, 0, 0], ["Hf", "4b", 0.5, 0.5, 0.5], ["Cu", "4c", 0.25, 0.25, 0.25], ["Ga", "4d", 0.75, 0.75, 0.75]]}}, "values": {"formation_energy_eV_per_atom": -0.364, "energy_above_hull_meV_per_atom": 90, "cohesive_energy_eV_per_atom": 4.65, "band_gap_eV": 0.0, "states_at_fermi_level_per_eV_per_atom": 0.51, "unenhanced_sommerfeld_coefficient_mJ_per_K2_per_mol_of_atoms": 1.19, "density_g_per_cm3": 8.42, "volume_Å3_per_atom": 17.58, "magnetic_order": "ferromagnetic", "kind_of_order_is_decided_in_this_method": false, "net_moment_μB_per_formula_unit": 0.87, "formation_energy_with_spin_orbit_eV_per_atom": -0.363, "band_gap_with_spin_orbit_eV": 0.0, "states_at_fermi_level_with_spin_orbit_per_eV_per_atom": 0.51, "dimensions_of_bonding": 3, "is_polar": false, "nearest_neighbours_Å": {"Hf–Cu": 2.84, "Sc–Cu": 2.84, "Sc–Ga": 2.84}, "neighbours": {"Sc": "4 Cu at 2.84 Å, 4 Ga at 2.84 Å and 6 Hf at 3.28 Å", "Hf": "4 Cu at 2.84 Å, 4 Ga at 2.84 Å and 6 Sc at 3.28 Å", "Cu": "4 Hf at 2.84 Å, 4 Sc at 2.84 Å and 6 Ga at 3.28 Å", "Ga": "4 Sc at 2.84 Å, 4 Hf at 2.84 Å and 6 Cu at 3.28 Å"}, "lowest_mixture_of_other_formulas": [{"formula": "Hf5Ga3", "space_group": "P6_3/mcm", "share_of_atoms": 0.4, "formation_energy_eV_per_atom": -0.513, "structure_is_from": "the Materials Project"}, {"formula": "ScCu", "space_group": "Pm-3m", "share_of_atoms": 0.3, "formation_energy_eV_per_atom": -0.27, "structure_is_from": "the Materials Project"}, {"formula": "ScCuGa", "space_group": "Imm2", "share_of_atoms": 0.3, "formation_energy_eV_per_atom": -0.561, "structure_is_from": "Alexandria"}], "energy_above_that_mixture_meV_per_atom": 90}, "notes_on_the_results": {"notes": ["The magnetic order is undecided, since the lowest states are too close to rank with confidence. DFT often gives a metal weak moments that the real one lacks, so this one's may not be real."]}, "run_times": {"relaxation_and_ground_state": ["The learned potential PET-MAD, first guess at the structure, which DFT may not use (4 atoms): 11 s on 4 vCPUs (AMD EPYC).", "r²SCAN single point, 9 runs: from 6 s (4 atoms, 432 k-points, light settings) to 52 s (8 atoms, 216 k-points, spin-polarised, light settings) on 4 vCPUs (Intel Xeon), summing to 3.2 min.", "r²SCAN single point (8 atoms, 1,372 k-points, spin-polarised): 59 s on 16 vCPUs (AMD EPYC).", "r²SCAN relaxation (4 atoms, 8×8×8 k-mesh, spin-polarised, 4 steps): 25 s on 4 vCPUs (Intel Xeon).", "r²SCAN relaxation, 2 runs (spin-polarised, 4 steps): 37 s (4 atoms, 14×14×14 k-mesh) and 52 s (8 atoms, 1,372 k-points) on 16 vCPUs.", "r²SCAN single point with band energies (4 atoms, 14×14×14 k-mesh, bands at 108 k-points, spin-polarised): 28 s on 4 vCPUs (Intel Xeon).", "r²SCAN single point with density of states (4 atoms, 2,000 k-points, spin-polarised): 32 s on 4 vCPUs (Intel Xeon).", "r²SCAN+SOC single point with density of states (4 atoms, 2,000 k-points): 44 s on 16 vCPUs (Intel Xeon).", "Together these used 71 vCPU-minutes."]}}